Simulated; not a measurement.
{"formula": "TlIn3F10", "space_group": "Pmma", "property": "band gap under pressure", "method": {"name": "r²SCAN, from cells of slightly less and more volume with the shape and atoms relaxed, at 0 K", "program": "dft", "known_error": "In our tests of r²SCAN on nine mostly stiff crystals without moments, the gap's dE/d ln V was on average 1.0 eV from the measured one and its dE/dP 7 meV per GPa, though a soft crystal's error per GPa can be many times that."}, "notes": ["The slopes leave out spin–orbit coupling, which can change them.", "The remaining notes are on the crystal's structure and ground state.", "Without spin–orbit coupling, the gap in r²SCAN of a halide of Tl or Pb is typically about 10% too narrow."], "caution": "Some of these results are doubtful; see the notes after them.", "values": {"gap_slope_with_pressure_meV_per_GPa": null, "gap_slope_with_log_volume_eV": null, "least_direct_gap_slope_with_log_volume_eV": null, "hydrostatic_bulk_modulus_GPa": 44.7}, "structure": {"cell": {"a": 7.984, "b": 7.806, "c": 6.648}, "sites": [["Tl", "2e", 0.25, 0, 0.0098], ["In", "2b", 0, 0.5, 0], ["In", "4h", 0, 0.2302, 0.5], ["F", "2d", 0, 0.5, 0.5], ["F", "2f", 0.25, 0.5, 0.9034], ["F", "4i", 0.0425, 0, 0.3242], ["F", "4k", 0.25, 0.2181, 0.5869], ["F", "8l", 0.0608, 0.3017, 0.1948]], "relaxed_in": "r²SCAN", "starting_structure": "a calculated one from the Materials Cloud three-dimensional crystals database, as copied in the data set Massive Atomic Diversity"}, "ground_state": {"method": "r²SCAN", "program": "dft", "energy_above_hull_meV_per_atom": 0, "band_gap_eV": 4.28, "band_gap_with_spin_orbit_eV": 4.27, "magnetic_order": "none"}, "notes_on_the_results": {"notes": ["With 2% less and more volume (steps of 0.02 in ln V), and the shape and atoms relaxed, the pressure changes by +0.98 and −0.81 GPa, which is a bulk modulus of 44.7 GPa. Each 1% of volume changes a by 0.40%, b by 0.09% and c by 0.52%.", "The r²SCAN gap changes by −30 meV when squeezed and by +7 meV when stretched. Those make no single slope. The squeezed side alone gives a dE/d ln V of 1.52 eV and the stretched side 0.37, and neither counts as a result.", "The least direct gap changes by −30 meV when squeezed and by +7 meV when stretched. Those make no single slope. The squeezed side alone gives a dE/d ln V of 1.52 eV and the stretched side 0.37, and neither counts as a result."]}, "run_times": {"this_property": ["r²SCAN relaxation in a fixed cell, 6 runs (28 atoms, 96 k-points): from 13 s (1 step) to 42 s (5 steps) on 16 vCPUs, summing to 2.9 min.", "r²SCAN single point with band energies, 3 runs (28 atoms, 24 k-points, bands at 30 k-points): 10 to 11 s each on 16 vCPUs (AMD EPYC), summing to 31 s.", "Together these used 55 vCPU-minutes."]}}